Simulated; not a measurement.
{"fragment": "CH2OH", "formula": "CH3O", "covered_by": "O*, 10 in the cell, or 9.7 a nm²", "face": "Ir(111)", "about": "Part of a network of reactions for the thermal atomic layer deposition of Ir on itself. The slab was cut from the crystal at rev-vdW-DF2's lattice (a = 3.859 Å), and is 11.1 Å thick, with its lowest 67% of atoms held. In rev-vdW-DF2's tests of this slab with Cl, CO and an adatom, a finer k-mesh than the energies' moved an energy of adsorption by up to 0.02 eV (1.0%), a wider cell (where the site was the same) by 0.05 eV (2.3%), and more held layers by 0.06 eV (2.9%), where the percentages are of those energies' mean size.", "method": "Plane-wave PAW DFT in our DFT code. rev-vdW-DF2 made the structures and vibrations, from starts that learned potentials proposed, and r²SCAN+rVV10, optB88-vdW and RPBE are single points on those structures. optB88-vdW is close kin to rev-vdW-DF2, so their agreement shows little. RPBE has no dispersion, so it binds large fragments too weakly, to the slab and to each other. A star marks what is adsorbed. Energies are electronic, with no zero-point energy unless they say so. PET-MAD ran with D3 dispersion. The slab is Ir96, with its lowest 64 atoms held, in a cell of 1.03 nm² by 27.5 Å, with a dipole correction. Its k-mesh is 2×2 shifted for structures and 3×3 shifted for energies, which are extrapolated from a Gaussian smearing of 0.2 eV. Each energy had a search for lower electronic states. rev-vdW-DF2's also tested for a magnet, and the other methods have spin only where it found one. In a bond or a structure the slab's atoms are marked (s) and the layer's (l), and z is from the slab's highest atom under the layer alone. Atoms count as bonded within 1.22 times the sum of their covalent radii plus 0.1 Å, and hollows of different stacking aren't told apart. Wavenumbers are with the slab held still, so by the reduced mass the stretch of a bond to one of its atoms is too low, by up to about half where that atom is much the lighter. The layer is held still too, so the stretch of a heavy atom's bond to one of its light atoms can be several times too low. The layer's copies are spectators, and whatever the equation names is added to them. Every structure has that same count, which stay whole on the slab but are arranged anew, and its energy is taken against the layer alone, as its own search arranged it, which needn't be the lowest way. What is added can squeeze the spectators into the rest of a small cell, which can cost more than on a wide face at this coverage. Only a metal atom that is added, bare or in a complex, may bond to spectators, and not if one of its ligands is their like. Any other bond to one counts as another species, and so as another step. Whether such a layer would form, or last at a process's temperature, isn't tested here.", "the_layer_alone_in_rev-vdW-DF2": {"copies_by_their_bonds": {"O to 3 Ir": 10}}, "known_errors": ["Against 9 binding energies of H, O and small molecules on Ru, Rh and Ir, derived from measurements, the mean absolute error was 0.33 eV (29% of the mean size) in rev-vdW-DF2, 0.49 (43%) in r²SCAN+rVV10, 0.33 (29%) in optB88-vdW and 0.29 (25%) in RPBE. In rev-vdW-DF2, all of them were too strong. RPBE's error is mostly that of NH₃ and two alkanes, which it binds too weakly or not at all. In rev-vdW-DF2, 7 differences between them of over 0.2 eV (0.61 on average) were 25% off, and 100% had the right sign. So rev-vdW-DF2 missed our pass mark (0.2 eV and 25%, with differences under 50% off and 85% right in sign). Trends between faces are barely tested. No measured case had a halogen, a precursor or a large ligand, or was on Mo or a compound.", "That check is of clean faces. Among spectators only two values were checked, water's binding among O on Ru and CO's barrier to burning among O on Rh (with 0.44 of a layer, against the measured 0.5), and the mean absolute error was 0.18 eV (20% of the mean size) in rev-vdW-DF2, 0.33 (37%) in r²SCAN+rVV10, 0.18 (21%) in optB88-vdW and 0.27 (30%) in RPBE. These are too few for a pass.", "A lower arrangement may exist. A fragment that is no step's reactant has seldom had such a start.", "Of 161 random states and tops on covered faces, a search twice as long from another seed found one lower by over 0.1 eV for 29 (18%), by 1.12 eV at most, and only a higher one for 25. It found one for 1 of the 2 that had none.", "In 14 random cases with no spin in the narrower cells, VASP's r²SCAN+rVV10 gave the saddles' heights over their two ends within 0.008 eV of this program's on average (1.0% of their mean size), and 0.04 eV at worst."], "search": "The learned potential PET-MAD relaxed 72 starts, and then 32 changes to the lowest. Some were set aside, as it bonded to a spectator (11 starts). Another learned potential relaxed the lowest again. DFT relaxed 5 of the proposed structures.", "reaction": "CH4(g) + H2O(g) → CH2OH* + 1.5 H2(g)", "its_energy_eV": {"covered": {"rev-vdW-DF2": 1.25, "r²SCAN+rVV10": 1.22, "optB88-vdW": 1.21, "RPBE": 2.12, "range": "0.91 eV, 63% of their mean size (0.04 eV without RPBE)", "signs": "agree"}, "clean": {"rev-vdW-DF2": 0.74, "r²SCAN+rVV10": 0.68, "optB88-vdW": 0.73, "RPBE": 1.61}}, "rise_from_the_clean_face_eV": {"rev-vdW-DF2": 0.5, "r²SCAN+rVV10": 0.54, "optB88-vdW": 0.48, "RPBE": 0.51, "range": "0.06 eV, 12% of their mean size (0.06 eV without RPBE)", "signs": "agree"}, "in_rev-vdW-DF2": {"bonded": "C to 1 Ir", "bonded_on_the_clean_face": "C to 1 Ir; O to 1 Ir", "bonds_to_the_slab_Å": {"C1–Ir(s)": [2.19]}, "own_bonds_Å": {"C1–H2": 1.1, "C1–H3": 1.1, "C1–O4": 1.38, "O4–H5": 0.98}, "bader_charge_e": 0.11, "bader_charges_e": {"C1": 0.45, "H2": 0.06, "H3": 0.05, "O4": -1.04, "H5": 0.58}, "work_function_eV": {"the_layer_alone": 6.36, "with_it": 6.1}, "wavenumbers_cm-1": "97 122 159 230 443 530 759 1025 1122 1187 1360 1416 2945 3040 3533", "to_the_nearest_spectators_Å": ["H5–O(l) 1.99", "H3–O(l) 2.59", "H2–O(l) 2.64"], "structure_Å": "C1 0.00 0.00 2.16; H2 1.04 -0.22 2.42; H3 -0.67 -0.83 2.43; O4 -0.34 1.20 2.74; H5 -1.32 1.32 2.69; Ir(s) -0.05 0.01 -0.03; O(l) -2.68 1.60 1.26; O(l) 0.05 -3.02 1.26; O(l) 2.62 1.51 1.21"}, "run_times": ["a search for a fragment's layers with the learned potential PET-MAD (114 atoms): 1,346 s on 16 vCPUs (AMD EPYC).", "anneals by molecular dynamics, and relaxations with a learned potential, and not DFT (106 atoms): 139 s on one shared H100.", "relaxations with a learned potential, and not DFT, 2 runs (106 to 111 atoms): 1 s each on one shared H100.", "rev-vdW-DF2 relaxation of a slab in our DFT code, 10 runs (106 to 111 atoms): 68 to 271 s each on 16 vCPUs (AMD EPYC, Intel Xeon).", "rev-vdW-DF2 single point on a slab in our DFT code, with a search for lower electronic states, 3 runs (106 to 111 atoms): 48 to 814 s each on 16 vCPUs (AMD EPYC, Intel Xeon).", "a search for a fragment's poses with the learned potential PET-MAD (101 atoms): 215 s on 16 vCPUs (AMD EPYC).", "a search for a fragment's poses among spectators with the learned potential PET-MAD (111 atoms): 307 s on 16 vCPUs (AMD EPYC).", "r²SCAN+rVV10 single point on a slab in our DFT code, with a search for lower electronic states, 2 runs (106 to 111 atoms): 225 to 778 s each on 16 vCPUs (AMD EPYC, Intel Xeon).", "optB88-vdW single point on a slab in our DFT code, with a search for lower electronic states, 2 runs (106 to 111 atoms): 71 to 111 s each on 16 vCPUs (AMD EPYC).", "RPBE single point on a slab in our DFT code, with a search for lower electronic states, 2 runs (106 to 111 atoms): 48 to 155 s each on 16 vCPUs (AMD EPYC, Intel Xeon).", "rev-vdW-DF2 force constants of an adsorbate by finite differences in our DFT code (111 atoms): 1,054 s on 16 vCPUs (Intel Xeon)."]}